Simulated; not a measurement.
{"formula": "Zn2NF", "space_group": "I-42d", "property": "Pockels effect", "method": {"name": "r²SCAN perturbation theory for χ⁽²⁾, the Raman tensors, the Born charges and the vibrations at Γ, in a clamped cell at 0 K and at low optical frequency", "program": "The DFT code, with our own scripts for combining those by Veithen, Gonze and Ghosez's formula", "known_error": "In our tests on three crystals whose gaps in r²SCAN are under 1.5 eV, CdSe's r was 0.9 times the measured one, GaAs's 1.4 times, and CuCl's had the wrong sign."}, "notes": ["r is in Voigt's notation, with x, y and z along a, b and c. Symmetry gives the entries that aren't listed, and all change sign in the inverted crystal.", "Each largest value is over all polarisations of the light and directions of the field. The field's sense, which isn't given, is the one that makes r positive, and its parts' signs follow that.", "A field E changes the refractive index n by −n³rE/2.", "The remaining notes are on the crystal's structure and ground state.", "The gap in r²SCAN is typically 20 to 30% too narrow, by our tests."], "caution": "The crystal's structure or ground state is in some doubt; see the notes after the results.", "structure": {"cell": {"a": 4.636, "c": 9.806}, "sites": [["Zn", "8d", 0.1866, 0.25, 0.125], ["N", "4a", 0, 0, 0], ["F", "4b", 0, 0, 0.5]], "relaxed_in": "r²SCAN", "starting_structure": "a calculated one from the Alexandria database"}, "values": {"largest_r_pm_per_V": 4.96, "largest_n3r_pm_per_V": 48.6, "largest_n3r_over_the_permittivity_along_the_field_pm_per_V": 3.34, "of_the_largest_r": {"light_polarised": "at θ = 54° from z and φ = 45° from x", "field": "at θ = 56° from z and φ = 45° from x", "electrons_part_pm_per_V": 0.59, "ions_part_pm_per_V": 4.37, "clamped_permittivity_along_the_field": 15.6, "vibrations_that_give_most": [{"frequency_cm-1": 120, "part_pm_per_V": 2.12, "kinetic_energy": "74% on Zn and 17% on F"}, {"frequency_cm-1": 133, "part_pm_per_V": 1.37, "kinetic_energy": "60% on Zn and 38% on F"}]}, "of_the_largest_n3r_over_the_permittivity": {"light_polarised": "at θ = 67° from z and φ = 45° from x", "field": "at θ = 27° from z and φ = 45° from x", "refractive_index": 2.143, "r_pm_per_V": 4.59, "electrons_part_pm_per_V": 0.55, "ions_part_pm_per_V": 4.04, "clamped_permittivity_along_the_field": 13.5, "vibrations_that_give_most": [{"frequency_cm-1": 133, "part_pm_per_V": 2.88, "kinetic_energy": "60% on Zn and 38% on F"}, {"frequency_cm-1": 120, "part_pm_per_V": 0.87, "kinetic_energy": "74% on Zn and 17% on F"}]}, "r_pm_per_V": {"r41": 4.34, "r63": 4.2}, "electrons_parts_pm_per_V": {"r41": 0.51, "r63": 0.51}, "ions_parts_pm_per_V": {"r41": 3.82, "r63": 3.69}, "refractive_indices_for_light_polarised": {"across c": 2.146, "along c": 2.131}}, "ground_state": {"method": "r²SCAN", "program": "dft", "energy_above_hull_meV_per_atom": 29, "magnetic_order": "none"}, "notes_on_the_results": {"notes": ["The electrons' response keeps r²SCAN's own gap, which is about 1.3 eV on its k-mesh, though a mesh can miss the band edges. The cell is clamped, as above its acoustic resonances, so the part that a piezoelectric strain adds is left out.", "The product n³r is largest for about the same light and field as r.", "The remaining notes are on the crystal's structure and ground state.", "The crystal lies 29 meV per atom above another structure of this formula, one from our own calculations in space group Pbam."]}, "run_times": {"this_property": ["r²SCAN DFPT Raman tensors and χ⁽²⁾ with their ground state (8 atoms, 5×5×5 k-mesh, 8×8×8 k-mesh for the density and further k-points of its own for the field's response): 2.7 min on 16 vCPUs (Intel Xeon).", "r²SCAN DFPT Γ-point phonons, permittivity and Born charges with their ground state (8 atoms, 200 k-points, further k-points of its own for the field's response): 34 s on 16 vCPUs (Intel Xeon).", "Together these used 52 vCPU-minutes."]}}